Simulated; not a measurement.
{"what": "Modifying a surface, as before an etch: added HCl, on hydroxylated α-Al₂O₃(0001), with 15.3 bridging OH per nm²", "coverage": "2 HCl molecules in the cell, which is 1.5 per nm², or 2/7 for each (1×1) cell of the unreconstructed face", "series": "The coverage changes, through 1, 2, 4, 6 and 8 in the cell.", "method": "Plane-wave PAW DFT in our DFT code, with a smooth cutoff centred on 570 eV, a Γ-centred 2×2 mesh, a dipole correction, and Gaussian smearing of 0.02 eV, extrapolated to zero. Slabs and gases were relaxed in r²SCAN+rVV10. RPBE, rev-vdW-DF2 and HSE06 are single points on the r²SCAN+rVV10 structures and lattice, and of those only rev-vdW-DF2 has dispersion. The cell keeps the untreated lattice, so a modified layer can be strained. Energies have no zero-point, thermal or spin–orbit terms, and none is a barrier. Each slab's energy had a search for lower electronic states, spin-polarised ones included (a lighter one in HSE06). Each gas is the lowest of a few shapes, in each functional's own lowest spin, which needn't be the measured ground state.", "starting_surface": "Al₄₉H₂₁O₈₄, over 137.0 Å². The slab was cut from the bulk crystal, with 4 Al–O₃–Al layers, of which the lowest is held. Each outer Al was replaced by three H. Its back is bare and relaxed.", "search": "Basin hopping with short anneals, on the learned potentials PET-MAD-XS and PET-MAD-S (1.6), which have no spin, tried 4,280 structures, with the added atoms on the surface, in its bonds and beneath it. The lowest structures at a lower coverage (repeated at other sites) and with other added elements were also tried here, first on a learned potential. The surface's own atoms could move, but none was added or lost. A structure didn't count if a molecule had come off (but for a hydride that hydrogen bonds hold), if two like added atoms had bonded, if one lay among the held atoms, or if it stood over 6 Å above the starting top. DFT calculated 16 of them and relaxed 13, with PET-MAD-S choosing the optimiser's steps. The lowest in this cell needn't be the real surface's form, nor one that it can reach.", "known_errors": "This surface's values haven't been checked against measurements. On elemental metals, r²SCAN+rVV10 overbound 14 measured adatoms by a mean 12% of their bonds (0.41 eV), and RPBE erred by 5%. Against nine measured enthalpies of reactions among main-group gases, the bare electronic energies were off by a mean 2% (0.16 eV) in r²SCAN+rVV10, 8% in RPBE, 5% in rev-vdW-DF2 and 2% in HSE06. Against four of tungsten's fluorides, which also lack spin–orbit coupling, r²SCAN+rVV10 overbound by a mean 7% (0.9 eV). Removal energies haven't been checked against measurements, and aren't etch rates. They can jump by several eV between coverages, with how well the hole heals. Of about 1,600 whose remaining atoms another calculation also reached, a fifth were over 10% lower with the rest in its lowest known form. RPBE's removal energies can be far below the others'. In one test each on Si, TiN and HfO₂, relaxing the slabs in RPBE at its own volume raised them by 1, 5 and 19% (up to 0.65 eV), which closed under a fifth of that difference. A second search, twice as hard and from another seed, ended over 0.05 eV a cell above or below the first in 3 of 78 plain overlayers, and in 33 of 76 rebuilt layers. Those 33 differed by a median 3% of the mean reaction energy (0.04 eV), and four by over 10%. On the same structures and one k-point, VASP differed from our DFT code by a mean 0.7% in both 173 reaction energies (0.01 eV) and 100 removal energies (0.03 eV).", "lowest_structure_in_r²SCAN+rVV10": "The added atoms lie on the surface, and break none of its back bonds. Still whole: 0 of the 2 HCl. Formed, and still on the surface: 2 H₂O (2 bonded to an atom of the surface).", "reaction_energies_eV (negative is downhill)": [{"reaction": "HCl(g) → HCl(surface, split or whole)", "mean_from_the_starting_surface": {"r²SCAN+rVV10": -0.94, "RPBE": -0.43, "rev-vdW-DF2": -0.88, "HSE06": -0.7}, "methods_on_its_sign": "they agree", "mean_from_1_to_2_in_the_cell": {"r²SCAN+rVV10": -0.84, "RPBE": -0.32, "rev-vdW-DF2": -0.79, "HSE06": -0.58}}], "taking_off_an_atom": {"about": "The energy to take one atom of the surface into the gas, alone or with ligands from within 5 Å. PET-MAD-S ranked up to 12 unlike atoms that have enough within that reach, mostly with only their own and the nearest others, and DFT relaxed what the easiest of those left behind. That had no further search, so each value is an upper bound on its reaction's energy in this cell. A lone atom was taken from a modified site. Bonds and moves are net changes, since a like atom can drop into the hole. Only these products were tried.", "from_this_surface": [{"leaves_as": "H₂O(g)", "its_unpaired_electrons_in_r²SCAN+rVV10": 0, "energy_eV": {"r²SCAN+rVV10": 1.34, "RPBE": 0.83, "rev-vdW-DF2": 1.25, "HSE06": 1.06}, "methods_on_the_sign": "they agree", "bonds_cut": {"Al–O": 2}, "net_bonds_gained_by_the_rest": {"Al–Cl": 1}, "its_ligands": "It had 2 of its 2 ligands already.", "atoms_tried": 12, "largest_move_of_the_rest_Å": 1.96}]}, "the_modified_layer": {"about": "All in r²SCAN+rVV10, as means over each group. For the surface's own atoms, two numbers are the values before and after the modification. Bonds are judged by distance. A back bond joins two of the starting surface's atoms, other than H and terminal groups, and counts as broken once it's 25% longer or another atom has gone into it. ICOHP (more negative for a stronger covalent bond, and not a bond energy) and the bond order ICOBI come from our DFT code's own, still provisional projection, and compare only between bonds of the same elements. Bader's charges are left out where their basins are in doubt. Löwdin's depend on the projection, and show only trends.", "added_atoms": [{"atoms": "2 Cl, held by hydrogen bonds alone", "Bader_charge_e": -0.72, "Löwdin_charge_e": -0.53}, {"atoms": "2 H, bonded to 1 O", "height_over_those_Å": 1.02, "Bader_charge_e": 0.59, "Löwdin_charge_e": 0.33, "H–O": {"length_Å": 1.087, "ICOHP_eV": -6.67, "ICOBI": 0.53}}], "lowest_and_highest_added_atom_over_the_starting_top_Å": [0.18, 1.68], "mean_distance_to_the_nearest_like_added_atom_Å": {"Cl": 4.87, "H": 4.78}, "the_surface's_atoms": [{"atoms": "2 O, bonded to 1 H of the added atoms", "rise_Å": 0.01, "Bader_charge_e": [-1.5, -1.42], "change_of_Löwdin_charge_e": 0.17, "back_bonds_an_atom": {"before": 2.0, "kept": 2.0}, "kept_back_bonds": {"to": "Al", "length_Å": [1.871, 1.982], "ICOHP_eV": [-5.18, -3.91], "ICOBI": [0.432, 0.314]}}], "broken_back_bonds_in_the_cell": 0, "held_by_hydrogen_bonds_alone": {"Cl⁻": 2}}, "levels_eV": {"about": "The edges are the highest filled and lowest empty levels on the mesh, from the vacuum over the top face. The whole slab's are often states of its untreated back. They are a thin slab's, which may be surface states, and aren't the bulk's ionisation energy or electron affinity.", "edges": {"r²SCAN+rVV10": {"before": {"whole_slab": [-5.57, -0.57]}, "after": {"whole_slab": [-7.26, -2.03]}}, "HSE06": {"before": {"whole_slab": [-6.32, -0.63]}, "after": {"whole_slab": [-7.88, -2.02]}}}, "rise_of_the_vacuum_level_over_the_held_atoms'_potential": {"r²SCAN+rVV10": 1.93, "RPBE": 1.91, "rev-vdW-DF2": 1.86, "HSE06": 1.98}}, "other_structures": {"others_that_r²SCAN+rVV10_relaxed_to_within_0.01_to_0.2_eV_a_cell": 5, "some_with_other_sites_or_bonds (which needn't be the next lowest)": [{"r²SCAN+rVV10_energy_above_this_one_eV_a_cell": 0.17, "added_atoms": "1 Cl bonded to 1 H; 1 Cl held by hydrogen bonds alone; 1 H bonded to 1 Cl; 1 H bonded to 1 O. Broken bonds of the surface's own: 0."}, {"r²SCAN+rVV10_energy_above_this_one_eV_a_cell": 0.41, "added_atoms": "2 Cl held by hydrogen bonds alone; 2 H bonded to 1 O. Broken bonds of the surface's own: 3. New ones: 3."}]}, "structure": {"about": "Relaxed in r²SCAN+rVV10, in Cartesian Å, and without its 70 deepest atoms.", "cell": [[12.576, 0.0, 0.0], [-6.288, 10.891, 0.0], [0.0, 0.0, 27.0]], "added": ["Cl -2.33 6.51 11.15", "Cl 5.66 8.13 11.14", "H 6.49 7.83 9.66", "H -1.58 6.26 9.65"], "others": ["H -2.79 7.97 9.50", "H -4.62 10.59 9.50", "H 5.29 2.88 9.50", "H -0.13 9.04 9.50", "H 6.37 4.90 9.49", "H 5.26 9.52 9.49", "H 9.79 1.29 9.49", "H 0.82 4.37 9.49", "H 8.92 5.96 9.49", "H -1.74 3.34 9.48", "H 4.41 7.55 9.48", "H 1.88 6.43 9.48", "H 2.78 1.73 9.46", "H 7.27 0.17 9.46", "H 3.92 5.28 8.67", "H 8.41 3.71 8.67", "H 4.83 0.59 8.67", "H 0.33 2.14 8.66", "H 3.03 9.93 8.65", "O 6.88 7.79 8.65", "O -1.20 6.24 8.63", "O -2.22 10.87 8.63", "O 3.17 4.65 8.62", "O 7.66 3.10 8.62", "O -0.43 1.53 8.62", "O 6.06 5.14 8.62", "H 7.64 8.42 8.61", "O 2.28 9.32 8.61", "O 1.54 6.67 8.61", "O 2.44 1.99 8.61", "O -2.03 3.58 8.60", "H -0.43 6.87 8.60", "O 6.93 0.44 8.60", "O 5.12 2.67 8.58", "O 9.61 1.11 8.57", "O -2.95 8.21 8.57", "O -0.27 8.86 8.57", "O -4.76 10.41 8.57", "O 0.64 4.21 8.56", "O 5.14 9.76 8.55", "O 8.75 5.78 8.54", "O 4.24 7.34 8.54", "Al 12.56 0.01 7.74", "Al -1.81 9.35 7.74", "Al 3.58 3.13 7.74", "Al 8.06 1.57 7.73", "Al 2.68 7.79 7.73", "Al 7.20 6.19 7.70", "Al -0.89 4.63 7.69", "Al 6.29 3.62 7.41", "Al 2.70 0.51 7.40", "Al 10.78 2.06 7.40", "Al 1.82 5.18 7.40", "Al 0.91 9.85 7.40", "Al -2.73 6.76 7.34", "Al 5.34 8.32 7.34", "O 5.81 6.71 6.48", "O 0.21 5.63 6.48", "O -2.27 5.16 6.48", "O 4.71 4.08 6.47", "O 6.70 2.03 6.47", "O 9.20 2.52 6.47", "O 1.11 0.95 6.47", "O -0.68 10.29 6.47", "O 3.87 1.68 6.47", "O 2.21 3.59 6.47", "O -1.52 7.88 6.47", "O 1.30 8.25 6.47", "O 6.56 9.44 6.46", "O -3.18 9.81 6.46", "O 8.36 0.12 6.46", "O 2.97 6.34 6.46", "O 8.28 7.19 6.46", "O 11.19 0.48 6.46", "O 7.46 4.78 6.46", "O -0.62 3.22 6.46", "O 3.79 8.74 6.43", "Al 4.49 5.70 5.62", "Al 5.39 1.03 5.62", "Al 8.99 4.14 5.62", "Al 0.91 2.58 5.61", "Al 0.00 7.26 5.61", "Al 3.58 10.38 5.61", "Al -4.50 8.83 5.60"]}, "beyond_DFT": {"method": "The RPA is exact exchange and the random-phase approximation's correlation on PBEsol's orbitals, in our DFT code, as single points without spin on the r²SCAN+rVV10 structures, and rSE adds renormalised single excitations. The slabs have one shifted k-point, or 2×2 where that needed a large correction, and 10 Å or more of vacuum, and the response a cutoff of 200 eV, with our DFT code's own corrections for the mesh and that cutoff. A 2×2 mesh moved three such energies by at most 2%, and six with large corrections by 1 to 22% (about 0.02 eV at most). 400 eV moved three on Si(100) by about 1%. These values haven't been checked against measurements.", "k_mesh": "1×1", "reaction": "HCl(g) → HCl(surface, split or whole)", "mean_from_the_starting_surface_eV": {"RPA": -0.62, "RPA+rSE": -0.72}}, "run_times": ["r²SCAN+rVV10 relaxation of the starting surface in our DFT code, with other functionals' single points (154 atoms): 401 s on 16 vCPUs (AMD EPYC).", "r²SCAN+rVV10 relaxations of a gas in our DFT code, with other functionals' single points, 2 runs (2 to 3 atoms): 291 to 800 s each on 8 vCPUs (AMD EPYC).", "relaxations with the treatment undone, on the learned potential PET-MAD-S (1.6): 39 s on 16 vCPUs (AMD EPYC).", "HSE06 single points in our DFT code, from r²SCAN+rVV10's states (154 atoms): 37 s on one H100.", "basin hopping on the learned potentials PET-MAD-XS and PET-MAD-S (1.6), 2 runs (158 atoms): 2,681 to 3,044 s each on 16 vCPUs (AMD EPYC, Intel Xeon).", "r²SCAN+rVV10 relaxations of a coverage's candidates in our DFT code, with other functionals' single points (158 atoms): 1,863 s on 16 vCPUs (AMD EPYC).", "relaxations with a learned potential, and not DFT, 2 runs (158 atoms): 2 to 3 s each on one shared H100.", "r²SCAN+rVV10 relaxations of the surfaces that products leave behind, in our DFT code, with other functionals' single points (155 atoms): 894 s on 16 vCPUs (Intel Xeon).", "HSE06 single points in our DFT code, from r²SCAN+rVV10's states (158 atoms): 53 s on one H200.", "the RPA on PBEsol's orbitals, in our DFT code, 2 runs (154 to 158 atoms): 57 to 58 s each on one H200.", "the RPA on PBEsol's orbitals, in our DFT code (2 atoms): 12 s on one H100."]}